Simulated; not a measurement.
{"reaction": "ZnHMe → ZnH + Me", "what": "Loss of Me from hydrido(methyl)zinc as a radical, in the gas", "ligands": {"Me": "methyl"}, "about": "Each species is calculated as one uncharged molecule in vacuum, in its lowest form found, whatever its form in a real solid, liquid or vapour. Molecules are chosen to fill series, and some have never been made.", "series": ["Loss of Me from MHMe as a radical, in the gas", "Loss of X from ZnHX as a radical, in the gas", "Loss of Me from ZnMeZ as a radical, in the gas"], "method": {"program": "The DFT code, in Gaussian basis sets, with all electrons and scalar relativity (X2C).", "structures": "Shapes, conformers and spins were searched with the learned potential OrbMol-v2. The lowest few of each spin were then relaxed in PBE0-D3(BJ), which also gave the harmonic vibrations. That used x2c-TZVPPall on C and H, and the energies' basis on other atoms.", "energies": "Single points on those structures, each with a search for lower electronic states, in x2c-TZVPPall (quadruple zeta from K on) with added diffuse functions, and with no counterpoise correction. Open shells are unrestricted, and so is a singlet where that lowers it. Each species has the spin that is lowest in ωB97M-V, which is the main method. ωB97M(2) is a double hybrid.", "CCSD(T)": "On restricted Hartree–Fock orbitals, in x2c-TZVPPall, plus MP2's change on going to x2c-QZVPPall with added diffuse functions. Hf to Hg instead have cc-pwCVTZ-PP and cc-pwCVQZ-PP, with core potentials. The valence is correlated, with any shells just under it, and the rest is frozen. It isn't extrapolated to a complete basis.", "thermal_terms": "An ideal gas at 1 bar, of rigid rotors with PBE0-D3(BJ)'s unscaled harmonic vibrations. The entropy of modes under about 100 cm⁻¹ is damped by Grimme's formula. Only one conformer counts, so entropies and free energies of floppy molecules are rough. All the methods share these terms, and the spin–orbit shift.", "charges_and_bond_orders": "Intrinsic charges and spin populations come from the DFT code's own form of intrinsic atomic orbitals, and bond orders are Wiberg–Mayer indices in similar orbitals.", "spin_orbit_coupling": "Only degenerate radicals' first-order lowering is counted, from their PBE0 orbitals, or for a free atom from the DFT code's built-in PBE atom."}, "check_against_measurements": "Bonds like this one missed the check: ωB97M-V puts the first bonds of ZnEt2, CdMe2 and HgMe2 15 to 26% over their measured values, and CCSD(T) is high too. On 36 measured main-group bond enthalpies (nearly all to H, halogens or alkyls, and none of them to Ga or In), ωB97M-V is off by a mean of 10 kJ/mol (3.1%), and passes the marks that were set beforehand.", "check_of_the_search": "Of 139 random reactions that were searched again, with 2.5 times the effort and other random starts, 0 of 263 species and 2 of 32 saddles came out over 4 kJ/mol lower. The largest fall in a barrier was 41 kJ/mol (13%). The reaction enthalpies moved by a mean of 0.1 kJ/mol (0.04%). That leaves out 1 whose repeat hadn't ended.", "products_less_reactants": {"enthalpy_at_298_K_kJ_per_mol": {"ωB97M-V": 311.9, "PBE0-D3(BJ)": 298.5, "r²SCAN-D4": 288.8, "ωB97M(2)": 315.7, "CCSD(T)": 322.1}, "agreement": "The 5 values agree on its sign. They span 33 kJ/mol, or 11% of ωB97M-V's.", "its_parts_kJ_per_mol": {"ωB97M-V electronic energy": 326.3, "spin–orbit shift": 0.0, "PBE0-D3(BJ) zero-point energy": -21.2, "heating to 298 K": 6.7}, "PBE0-D3(BJ)_entropy_at_298_K_J_per_mol_K": 146, "ωB97M-V_Gibbs_energy_at_1_bar_kJ_per_mol": {"298 K": 268, "500 K": 239, "700 K": 209}, "D3(BJ)_dispersion's_part_of_PBE0's_value_kJ_per_mol": 3.2}, "the_broken_bond_in_PBE0-D3(BJ)": {"ligand": "Me", "distances_Å": {"Zn–C": 1.926}, "bond_order": 0.51, "relaxed_force_constant_N_per_m": 231, "ligand's_intrinsic_charge_e": -0.58, "ligand's_Bader_charge_e": -0.4, "electronic_energy_to_part_the_unrelaxed_fragments_kJ_per_mol": 352, "their_relaxation_afterwards_kJ_per_mol": {"the rest": -3, "the ligand": -37}}, "ceilings_on_the_rate": {"method": "A rough ceiling, as no path was searched: the equilibrium constant, times the rate at which the two products would rejoin if every collision of hard spheres 5 Å across did so, and at most kT/h. A barrier to rejoining, a change of spin or the need to line up makes the real rate lower, perhaps by powers of ten. It's the forward rate alone, in the high-pressure limit, so a small molecule at a reactor's pressure can be far slower, and a surface far faster. The rates aren't checked against measurements, and an error of 10 kJ/mol changes one 8-fold at 300 °C. The methods share their entropies, whose error can be tenfold too, and isn't in the spread.", "200 °C": {"log10_of_the_rate_per_s": {"ωB97M-V": -16.8, "PBE0-D3(BJ)": -15.3, "r²SCAN-D4": -14.2, "ωB97M(2)": -17.2, "CCSD(T)": -17.9}, "spread_across_methods_in_powers_of_ten": 3.7, "in_ωB97M-V": {"set_by": "the products' parting", "ΔH_kJ_per_mol": 313, "log10_of_the_prefactor_of_exp(−ΔH/RT)_per_s": 17.8}}, "300 °C": {"log10_of_the_rate_per_s": {"ωB97M-V": -10.8, "PBE0-D3(BJ)": -9.6, "r²SCAN-D4": -8.7, "ωB97M(2)": -11.1, "CCSD(T)": -11.7}, "spread_across_methods_in_powers_of_ten": 3.0, "in_ωB97M-V": {"set_by": "the products' parting", "ΔH_kJ_per_mol": 313, "log10_of_the_prefactor_of_exp(−ΔH/RT)_per_s": 17.7}}, "400 °C": {"log10_of_the_rate_per_s": {"ωB97M-V": -6.6, "PBE0-D3(BJ)": -5.5, "r²SCAN-D4": -4.8, "ωB97M(2)": -6.9, "CCSD(T)": -7.4}, "spread_across_methods_in_powers_of_ten": 2.6, "in_ωB97M-V": {"set_by": "the products' parting", "ΔH_kJ_per_mol": 313, "log10_of_the_prefactor_of_exp(−ΔH/RT)_per_s": 17.7}}}, "species": [{"species": "ZnHMe", "name": "hydrido(methyl)zinc", "formula": "CH4Zn", "spin": "singlet", "starts_relaxed": {"by the learned potential": 24, "by DFT, until clearly higher": 3}, "in_PBE0-D3(BJ)": {"bonds_to_the_centre": [{"ligand": "H", "count": 1, "distances_Å": {"Zn–H": 1.526}, "bond_order": 0.55, "relaxed_force_constant_N_per_m": 220, "ligand's_intrinsic_charge_e": -0.51}, {"ligand": "Me", "count": 1, "distances_Å": {"Zn–C": 1.926}, "bond_order": 0.51, "relaxed_force_constant_N_per_m": 231, "ligand's_intrinsic_charge_e": -0.58}], "angles_degrees": {"C–Zn–H": [180]}, "centre's_charge_e": {"intrinsic": 1.1, "Bader": 0.77}, "dipole_moment_D": 0.49, "highest_filled_level_eV": -7.56, "orbital_gap_eV": 7.21, "zero_point_energy_kJ_per_mol": 108.8, "entropy_at_298_K_J_per_mol_K": 253, "strongest_harmonic_infrared_bands_[cm⁻¹,km/mol]": [[438, 75], [574, 15], [706, 131], [1940, 223], [3123, 22]], "atoms_Å": "Zn 0.000 0.000 0.000; H -0.489 -0.570 1.329; C 0.618 0.719 -1.676; H -0.087 0.501 -2.482; H 1.585 0.294 -1.955; H 0.734 1.804 -1.620"}}, {"species": "ZnH", "name": "zinc monohydride", "formula": "HZn", "spin": "doublet", "⟨S²⟩_in_ωB97M-V": 0.756, "starts_relaxed": {"by the learned potential": 8, "by DFT, until clearly higher": 1}, "in_PBE0-D3(BJ)": {"bonds_to_the_centre": [{"ligand": "H", "count": 1, "distances_Å": {"Zn–H": 1.599}, "bond_order": 0.59, "relaxed_force_constant_N_per_m": 145, "ligand's_intrinsic_charge_e": -0.54}], "centre's_charge_e": {"intrinsic": 0.54, "Bader": 0.32}, "centre's_intrinsic_spin_population": 0.54, "dipole_moment_D": 0.49, "highest_filled_level_eV": -5.47, "orbital_gap_eV": 3.16, "zero_point_energy_kJ_per_mol": 9.4, "entropy_at_298_K_J_per_mol_K": 204, "strongest_harmonic_infrared_bands_[cm⁻¹,km/mol]": [[1575, 178]], "atoms_Å": "Zn 0.000 0.000 0.000; H -1.233 0.413 0.929"}}, {"species": "Me", "name": "methyl radical", "formula": "CH3", "smiles": "[CH3]", "spin": "doublet", "⟨S²⟩_in_ωB97M-V": 0.753}], "run_times": ["search over shapes, conformers and spins, with the learned potential OrbMol-v2, 3 runs (2 to 6 atoms): 14 to 21 s each on 4 vCPUs (AMD EPYC, Intel Xeon).", "PBE0-D3(BJ) relaxations and vibrations, in the DFT code, 3 runs (2 to 6 atoms): 14 to 71 s each on 4 vCPUs (AMD EPYC, Intel Xeon).", "single points in four functionals, with PBE0's charges and bond orders, in the DFT code, 3 runs (2 to 6 atoms): 15 to 38 s each on 4 vCPUs (AMD EPYC).", "CCSD(T) in a triple-zeta basis, and MP2 in a quadruple-zeta one, in the DFT code (6 atoms): 12 s on 8 vCPUs (AMD EPYC).", "CCSD(T) in a triple-zeta basis, and MP2 in a quadruple-zeta one, in the DFT code, 2 runs (2 to 4 atoms): 4 to 11 s each on 4 vCPUs (AMD EPYC).", "PBE0-D3(BJ) single points of the two unrelaxed fragments, in the DFT code (2 atoms): 4 s on 4 vCPUs (AMD EPYC)."]}